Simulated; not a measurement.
{"formula": "NiTi0.75Mn0.25O3", "space_group": "R-3", "property": "random alloy", "of": {"alloy": "NiTi1-xMnxO3", "x": 0.25}, "method": {"name": "r²SCAN+U (U = 2.4 eV on Ni, 1.7 eV on Mn and 1.4 eV on Ti) on a special quasirandom cell of 80 atoms, at 0 K and without the entropy of mixing; the gap is HSE06's without spin–orbit coupling, from that cell's highest filled level to its lowest empty one", "program": "The DFT code, and icet 4.0 for the arrangement", "known_error": "In our tests on 44 magnetic insulators of 3d metals, HSE06 missed the measured gap, mostly an edge of absorption, by 0.7 eV on average, and was usually too wide."}, "notes": ["The gap is that of one small arrangement, whose outermost levels may lie on a few atoms, so it can differ in a larger cell.", "In our tests two codes' mixing energies differed by up to 1.3 meV per atom, which here would be 0.03 eV in the interaction parameter.", "r²SCAN+U can choose the wrong magnetic order for an end member, or give one to a crystal that really has none.", "The cell holds only 4 Mn atoms, so it is a rough stand-in for a random alloy.", "The distances are means over each shared site's 6 nearest atoms.", "The formation energy is relative to Ni's fitted energy, Mn's fitted energy, Ti's fitted energy and O₂'s fitted energy."], "values": {"band_gap_eV": 3.13, "mixing_energy_meV_per_atom": 8.7, "interaction_parameter_eV_per_shared_site": 0.231, "formation_energy_eV_per_atom": -2.267, "net_spin_moment_μB_per_atom": 0.25, "mean_sizes_of_spin_moments_in_atomic_spheres_μB": {"Ni": 1.68, "Mn": 2.54, "O": 0.06}, "density_g_per_cm3": 5.21, "volume_Å3_per_atom": 9.96, "volume_above_vegards_law_percent": 0.0, "mean_nearest_neighbour_distances_Å": {"Ti–O": 1.98, "Mn–O": 1.92}}, "structure": {"cell": {"a": 5.01, "c": 13.742}, "sites": [["Ni", "6c", 0, 0, 0.1482], [{"Ti": 0.75, "Mn": 0.25}, "6c", 0, 0, 0.3525], ["O", "18f", 0.0163, 0.7024, 0.254]], "relaxed_in": "r²SCAN+U", "starting_structure": "one between the relaxed NiTiO3 and NiMnO3, both begun in the structure of NiTiO3, which is a measured one from the Crystallography Open Database"}, "ground_state": {"method": "r²SCAN+U", "program": "dft", "energy_above_hull_meV_per_atom": 9}, "notes_on_the_results": {"notes": ["The cell's spins were started in the ferrimagnetic order that was found for NiMnO3. Another cell, which was started in NiTiO3's order, gave a mixing energy of 11.3 meV per atom, at x = 0.25. No other start was tried, so a lower state may exist, and a real alloy's spins may be disordered. The mixing energy is taken from each end member's own lowest state, which for NiTiO3 is antiferromagnetic.", "Of its spins, 4 of the 4 on Mn ended against the net moment, and none had turned over.", "The structure is the supercell's average, in NiTiO3's symmetry, and the atoms lie up to 0.10 Å from its sites. A learned potential took the relaxation's first steps, and DFT finished it."]}, "run_times": {"this_property": ["r²SCAN+U single point, 8 runs: from 5 s (10 atoms, 98 k-points, spin-polarised) to 11 s (20 atoms, 49 k-points, spin-polarised, light settings) on 4 vCPUs, summing to 67 s.", "r²SCAN+U single point, 7 runs (spin-polarised): from 6 s (20 atoms, 64 k-points, light settings) to 9 s (10 atoms, 8×8×8 k-mesh) on 16 vCPUs, summing to 54 s.", "r²SCAN+U relaxation (10 atoms, 98 k-points, spin-polarised, 7 steps): 17 s on 4 vCPUs (Intel Xeon Platinum 8488C).", "r²SCAN+U single point with band energies (20 atoms, 256 k-points, bands at 46 k-points, spin-polarised): 12 s on 16 vCPUs (AMD EPYC).", "r²SCAN+U single point with band energies, 2 runs (20 atoms, 256 k-points, spin-polarised): 3 s (bands at 31 k-points) and 3 s (bands at 30 k-points) on one H100 GPU.", "The learned potential PET-OMat, first guess at the structure, which DFT may not use (10 atoms): 6 s on 4 vCPUs (AMD EPYC).", "r²SCAN+U single point, 16 runs: from 7 s (10 atoms, 100 k-points, light settings) to 29 s (10 atoms, 432 k-points, spin-polarised) on 4 vCPUs (Intel Xeon), summing to 4.0 min.", "r²SCAN+U single point, 10 runs (spin-polarised): from 7 s (20 atoms, 64 k-points, light settings) to 9.2 min (80 atoms, 60 k-points) on 16 vCPUs (Intel Xeon), summing to 17 min.", "r²SCAN+U relaxation, 4 runs (spin-polarised): from 7 s (10 atoms, 100 k-points, 6 steps) to 6.7 min (80 atoms, 3×3×3 k-mesh, 5 steps) on 16 vCPUs (Intel Xeon), summing to 13 min.", "r²SCAN+U relaxation (10 atoms, 4×4×4 k-mesh, spin-polarised, 5 steps): 19 s on 4 vCPUs (Intel Xeon).", "r²SCAN+U single point with band energies, 6 runs (spin-polarised): from 9 s (10 atoms, 432 k-points, bands at 19 k-points) to 7.8 min (80 atoms, 60 k-points, bands at 15 k-points) on 16 vCPUs (Intel Xeon), summing to 23 min.", "The learned potential PET-OMat, relaxations of the shaken end members, with the choice of their supercell, 2 runs (80 atoms): 25 to 27 s each on 4 vCPUs (AMD EPYC).", "icet and the learned potential PET-OMat, search for a special quasirandom structure, and its relaxation to start DFT from, 2 runs (80 atoms): 28 s each on 4 vCPUs (AMD EPYC).", "HSE06 single point with band energies (80 atoms, 8 k-points, bands at 2 k-points, spin-polarised): 5.9 min on 32 vCPUs (Intel Xeon).", "Together these used 18 vCPU-hours and 6 s of an H100.", "Its runs, timed or not, include those on its pure end members."]}}